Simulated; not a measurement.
{"formula": "ScNbSi", "space_group": "I4/mmm", "property": "Bader charges", "method": {"name": "r²SCAN, with Bader's analysis of the density", "program": "our DFT code", "known_error": "In our tests on over 100 crystals, our DFT code's and VASP's mean charges of an element differed by 0.01 e in the median, and by about 0.3 e at most, in perchlorates, where our DFT code's match a calculation with all the electrons."}, "notes": ["A Bader charge is not an oxidation state: in a salt it's usually smaller, and in an alloy it also counts how the atoms share the space.", "Our own script averages the atoms' charges, and gives any maximum of the density on a bond between two like atoms of a non-metal or metalloid to those atoms.", "Electrons between the atoms, as in an electride, count as an atom's unless the density has a maximum there."], "caution": "The crystal's structure or ground state is in some doubt; see the notes after the results.", "structure": {"cell": {"a": 3.866, "c": 14.826}, "sites": [["Sc", "4e", 0, 0, 0.1763], ["Nb", "4c", 0, 0.5, 0], ["Si", "4e", 0, 0, 0.368]], "relaxed_in": "r²SCAN", "starting_structure": "a calculated one from the Alexandria database"}, "values": {"mean_charges_e": {"Sc": 1.5, "Nb": 0.36, "Si": -1.86}, "mean_basin_volumes_Å3": {"Sc": 12.0, "Nb": 17.1, "Si": 26.4}}, "ground_state": {"method": "r²SCAN", "program": "our DFT code", "energy_above_hull_meV_per_atom": 27, "magnetic_order": "antiferromagnetic"}, "notes_on_the_results": {"notes": ["The remaining notes are on the crystal's structure and ground state.", "Another structure of this formula, one from Alexandria in space group P4/nmm, lies 27 meV per atom below the crystal.", "DFT often gives a metal weak moments that the real one lacks, so this one's may not be real."]}, "run_times": {"this_property": ["Our DFT code, r²SCAN single point with Bader charges (12 atoms, 392 k-points, spin-polarised): 31 s on 16 vCPUs (Intel Xeon)."]}}